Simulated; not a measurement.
{"formula": "CsCaCo2Cl8", "space_group": "P-1", "property": "relaxed structure and formation energy", "method": {"name": "r²SCAN+U+rVV10 (U = 2.3 eV on Co)", "program": "dft", "known_error": "On oxides and halides with a U in our tests, it missed measured formation enthalpies by 0.03 eV per atom and volumes by 2% on average. Its competing phases and elements may have used any of our builds. Put on one zero, their energies agreed within 0.13 meV per atom in nine of ten, but about one magnetic run in fifty ended in another state."}, "notes": ["A learned potential took the relaxation's first steps, and DFT finished it. No distortion of lower symmetry was looked for, except any that an order of spins or orbitals brings, so the crystal may be unstable against one.", "The hull is built from a list of measured and predicted phases of these elements, in the same method. Most of those were relaxed by a learned potential and then loosely by DFT, which in a few left the potential's cell as it was.", "The energies of the metals with a U, and of O₂, F₂ and Cl₂, each have a shift that is fitted to measured formation enthalpies.", "A label such as Cl1 counts that element's sites, in the structure's order.", "The formation energy is relative to bcc Cs, fcc Ca, Co's fitted energy and Cl₂'s fitted energy.", "Our list of phases has no other structure of this formula, so none was compared.", "Its gap is called direct or indirect in the zone of the magnetic cell, which is twice as large as the crystal's primitive cell and folds its bands.", "In our tests on five chlorides and bromides, the gap in r²SCAN with a U was up to 1.5 eV too narrow.", "r²SCAN+U+rVV10 can choose the wrong magnetic order, or give one to a crystal that really has none."], "caution": "Some of these results are doubtful; see the notes after them.", "values": {"formation_energy_eV_per_atom": -1.55, "energy_above_hull_meV_per_atom": 78, "band_gap_eV": 0.12, "gap_is_direct": false, "least_direct_gap_eV": 0.13, "density_g_per_cm3": 2.92, "volume_Å3_per_atom": 27.18, "magnetic_order": "antiferromagnetic", "kind_of_order_is_decided_in_this_method": false, "net_moment_μB_per_formula_unit": 0.0, "dimensions_of_bonding": 3, "is_polar": false, "nearest_neighbours_Å": {"Co–Cl": 2.2, "Ca–Cl": 2.72, "Cs–Cl": 3.61}, "neighbours": {"Cs": "12 Cl at 3.61 to 3.84 Å [CsCl₁₂ cuboctahedron]", "Ca": "6 Cl (2 at 2.72, 2 at 2.73 and 2 at 2.74 Å) [CaCl₆ octahedron]", "Co": "4 Cl (1 at 2.20 and 3 at 2.24 Å) [CoCl₄ tetrahedron]", "Cl1, Cl2 and Cl4": "1 Co at 2.24 Å, 1 Ca at 2.72 to 2.74 Å and 1 Cs at 3.61 to 3.67 Å", "Cl3": "1 Co at 2.20 Å and 3 Cs (1 at 3.64, 1 at 3.66 and 1 at 3.84 Å)"}, "lowest_mixture_of_other_formulas": [{"formula": "CoCl2", "space_group": "R-3m", "share_of_atoms": 0.5, "formation_energy_eV_per_atom": -1.06, "structure_is_from": "the Materials Project"}, {"formula": "CsCaCl3", "space_group": "Pm-3m", "share_of_atoms": 0.278, "formation_energy_eV_per_atom": -2.624, "structure_is_from": "the Materials Project"}, {"formula": "CsCl4", "space_group": "P2_1/c", "share_of_atoms": 0.139, "formation_energy_eV_per_atom": -1.016, "structure_is_by_analogy": true}, {"formula": "CaCl2", "space_group": "Pbca", "share_of_atoms": 0.083, "formation_energy_eV_per_atom": -2.734, "structure_is_by_analogy": true}], "energy_above_that_mixture_meV_per_atom": 78}, "structure": {"cell": {"a": 6.421, "b": 6.432, "c": 9.782, "alpha": 71.58, "beta": 71.65, "gamma": 60.12}, "sites": [["Cs", "1a", 0, 0, 0], ["Ca", "1h", 0.5, 0.5, 0.5], ["Co", "2i", 0.2449, 0.253, 0.2486], ["Cl", "2i", 0.102, 0.4363, 0.6711], ["Cl", "2i", 0.2094, 0.9033, 0.3267], ["Cl", "2i", 0.3088, 0.3448, 0.0071], ["Cl", "2i", 0.4362, 0.791, 0.6768]], "relaxed_in": "r²SCAN+U+rVV10 (U = 2.3 eV on Co)", "before_relaxation": {"source": "a calculated one from the Alexandria database", "space_group": "R-3", "cell": {"a": 6.58, "c": 29.38}, "sites": [["Cs", "3a", 0, 0, 0], ["Ca", "3b", 0, 0, 0.5], ["Co", "6c", 0, 0, 0.2461], ["Cl", "6c", 0, 0, 0.3204], ["Cl", "18f", 0.0029, 0.3236, 0.7775]]}}, "notes_on_the_results": {"notes": ["The crystal's relaxation began in space group R-3 with 12 atoms in the primitive cell, and didn't keep that symmetry.", "Through its 6 Cl, Ca shares corners with 6 Co. Through its 4 Cl, Co shares corners with 3 Ca. That count leaves out Cs.", "The magnetic order is undecided, since the lowest states are too close to rank with confidence.", "Occupations of the d shells' natural orbitals, out of 1 for each spin, with U = 2.3 eV on Co: Co, majority 1.00 × 5 and minority 0.99, 0.77, 0.17, 0.15, 0.14.", "The electrons with a U may settle in several states, and this is the lowest that a search found in this cell."]}, "run_times": {"relaxation_and_ground_state": ["The learned potential PET-OMat, first guess at the structure, which DFT may not use (12 atoms): 7 s on 4 vCPUs (Intel Xeon).", "r²SCAN+U+rVV10 single point (12 atoms, 32 k-points, spin-polarised): 1.9 min on 4 vCPUs (Intel Xeon).", "r²SCAN+U+rVV10 search for the lowest filling of the orbitals, 2 runs (12 atoms, spin-polarised, light settings): 11 min (12 k-points) and 11 min (16 k-points) on 4 vCPUs (Intel Xeon).", "r²SCAN+U+rVV10 search for the lowest filling of the orbitals (24 atoms, 8 k-points, spin-polarised, light settings): 41 s on 16 vCPUs (Intel Xeon).", "r²SCAN+U+rVV10 single point, 3 runs (12 atoms, 32 k-points, spin-polarised): 47 s to 2.0 min each on 4 vCPUs (Intel Xeon), summing to 4.3 min.", "r²SCAN+U+rVV10 single point, 38 runs: from 10 s (12 atoms, 32 k-points, spin-polarised) to 93 s (24 atoms, 160 k-points, spin-polarised) on 16 vCPUs, summing to 18 min.", "r²SCAN+U+rVV10 relaxation, 5 runs (12 atoms, spin-polarised): from 59 s (140 k-points, 4 steps) to 2.1 min (320 k-points, 2 steps) on 16 vCPUs (Intel Xeon), summing to 7.7 min.", "r²SCAN+U+rVV10 single point with band energies, 3 runs (24 atoms, 160 k-points, spin-polarised): from 35 s (bands at 15 k-points) to 2.4 min (bands at 148 k-points) on 16 vCPUs, summing to 5.1 min.", "Together these used 10 vCPU-hours."]}}